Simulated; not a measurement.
{"formula": "Sc13In2", "space_group": "P-1", "property": "Bader charges", "method": {"name": "r²SCAN, with Bader's analysis of the density", "program": "our DFT code", "known_error": "In our tests on over 100 crystals, our DFT code's and VASP's mean charges of an element differed by 0.01 e in the median, and by about 0.3 e at most, in perchlorates, where our DFT code's match a calculation with all the electrons."}, "notes": ["Sites are numbered by element in the order of the structure's list, and are given only where an element's atoms differ by 0.05 e or more.", "A Bader charge is not an oxidation state: in a salt it's usually smaller, and in an alloy it also counts how the atoms share the space.", "Our own script averages the atoms' charges, and gives any maximum of the density on a bond between two like atoms of a non-metal or metalloid to those atoms.", "Electrons between the atoms, as in an electride, count as an atom's unless the density has a maximum there.", "The remaining notes are on the crystal's structure and ground state.", "r²SCAN can give a metal moments that are too large, or that the real one lacks, and can choose the wrong order."], "values": {"mean_charges_e": {"Sc": 0.43, "In": -2.41}, "charges_of_unlike_sites_e": {"Sc1": 0.32, "Sc2": 0.28, "Sc3": 0.36, "Sc4": 0.33, "Sc5": 0.16, "Sc6": 0.82, "Sc7": 0.69}, "mean_basin_volumes_Å3": {"Sc": 21.4, "In": 40.7}, "electrons_outside_the_atoms_per_formula_unit": 0.79}, "structure": {"cell": {"a": 6.233, "b": 7.962, "c": 8.177, "alpha": 66.77, "beta": 78.9, "gamma": 82.69}, "sites": [["Sc", "1a", 0, 0, 0], ["Sc", "2i", 0.1205, 0.4804, 0.7542], ["Sc", "2i", 0.2002, 0.2196, 0.1595], ["Sc", "2i", 0.2624, 0.939, 0.5835], ["Sc", "2i", 0.3165, 0.6608, 0.9743], ["Sc", "2i", 0.3741, 0.4116, 0.3904], ["Sc", "2i", 0.477, 0.1426, 0.7962], ["In", "2i", 0.063, 0.7653, 0.3815]], "relaxed_in": "r²SCAN", "starting_structure": "a calculated one from the Alexandria database"}, "ground_state": {"method": "r²SCAN", "program": "our DFT code", "energy_above_hull_meV_per_atom": 77, "magnetic_order": "ferromagnetic"}, "notes_on_the_results": {"notes": ["The density has maxima away from the nuclei, whose 0.79 electrons per formula unit belong to no atom."]}, "run_times": {"this_property": ["Our DFT code, r²SCAN single point with Bader charges (15 atoms, 280 k-points, spin-polarised): 3.2 min on 16 vCPUs (AMD EPYC)."]}}